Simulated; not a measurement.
{"formula": "NiAu2(CN)8·8H2O", "space_group": "P-1", "property": "refractive index and optical absorption", "method": {"name": "r²SCAN+rVV10 by independent particles, moved to HSE06's gap, without excitons, local fields, phonons or spin–orbit coupling", "program": "dft", "known_error": "We have no test on magnets, and in our tests on 54 other crystals with direct gaps over 1.2 eV, it missed the refractive index measured below the gap by 3% on average."}, "notes": ["In a magnet one shift for all transitions is crude, and those within an ion's own shell, which colour many such crystals, are missing. Local fields would lower the index and the absorption most for light polarised perpendicular to its chains. If p, d or f levels of Au form a band edge, spin–orbit coupling mixes them, which can brighten a weak or forbidden transition, though not one that parity forbids, and can shrink the spread between polarisations.", "The onsets share the error of HSE06's gap. In our tests on 44 magnetic insulators of 3d metals, HSE06 missed the measured gap, mostly an edge of absorption, by 0.7 eV on average, and was usually too wide.", "Coordinates of k are in the reciprocal axes of the conventional cell.", "The remaining notes are on the crystal's structure and ground state.", "Without a U, the gap in r²SCAN+rVV10 of a compound with moments on an open d shell can be several times too narrow.", "r²SCAN+rVV10 can choose the wrong magnetic order, or give one to a crystal that really has none."], "caution": "The crystal's structure or ground state is in some doubt; see the notes after the results.", "values": {"refractive_index_at_long_wavelengths": 1.61, "electronic_permittivity": 2.58, "refractive_index_at_589_nm": 1.62, "refractive_index_at_589_nm_by_polarisation": {"at 11° from a": 1.5, "at 18° from b": 1.66, "at 31° from c": 1.71}, "birefringence_at_long_wavelengths": 0.197, "birefringence_at_589_nm": 0.208, "abbe_number": 49, "onset_of_direct_absorption_at_1_per_μm_eV": 5.28, "onset_above_band_gap_eV": 0.38, "onset_of_direct_absorption_at_10_per_μm_eV": 7.38, "direct_absorption_at_589_nm_per_μm": 0, "efficiency_of_an_ideal_solar_cell_0.5_μm_thick_by_direct_absorption_percent": 0.0}, "structure": {"cell": {"a": 6.369, "b": 8.307, "c": 10.041, "alpha": 93.4, "beta": 105.9, "gamma": 99.17}, "sites": [["Ni", "1a", 0, 0, 0], ["Au", "1f", 0.5, 0, 0.5], ["Au", "1g", 0, 0.5, 0.5], ["C", "2i", 0.0104, 0.4245, 0.6856], ["C", "2i", 0.0995, 0.7302, 0.5902], ["C", "2i", 0.3162, 0.0037, 0.3047], ["C", "2i", 0.4517, 0.224, 0.5504], ["O", "2i", 0.0144, 0.2491, 0.0331], ["O", "2i", 0.2611, 0.0282, 0.9162], ["O", "2i", 0.3971, 0.445, 0.1645], ["O", "2i", 0.4156, 0.703, 0.0024], ["N", "2i", 0.0218, 0.3827, 0.7944], ["N", "2i", 0.1555, 0.8637, 0.6429], ["N", "2i", 0.2115, 0.0056, 0.1915], ["N", "2i", 0.4265, 0.3544, 0.5809], ["H", "2i", 0.0173, 0.2975, 0.9458], ["H", "2i", 0.1475, 0.3135, 0.1025], ["H", "2i", 0.2271, -0.0043, 0.8168], ["H", "2i", 0.2681, 0.7322, 0.9741], ["H", "2i", 0.3803, 0.126, 0.9416], ["H", "2i", 0.4042, 0.6173, 0.0649], ["H", "2i", 0.4716, 0.4919, 0.2602], ["H", "2i", 0.4981, 0.3896, 0.1272]], "relaxed_in": "r²SCAN+rVV10", "starting_structure": "a measured one from the Crystallography Open Database"}, "ground_state": {"method": "r²SCAN+rVV10", "program": "dft", "energy_above_hull_meV_per_atom": 294, "magnetic_order": "ferromagnetic", "kind_of_order_is_decided_in_this_method": false}, "notes_on_the_results": {"notes": ["Every transition is moved up by 2.07 eV, which makes the least direct gap 4.90 eV, as in HSE06. That is also its band gap.", "The transition across r²SCAN+rVV10's least direct gap, at the zone-boundary point k = (0.5, 0, −0.5), is forbidden or nearly so: its Kane energy 2|p|²/m is under 0.01 eV. The first transition at that point whose mean Kane energy is 1 eV or more lies 2.39 eV higher.", "Direct absorption that is under 1 per μm, but can still matter in a thick piece, begins at the least direct gap of 4.90 eV.", "Some polarisation reaches 1 per μm at 5.23 eV, and at 7.10 eV all of them do, a spread of 1.87 eV. The first polarisation lies at 34° from c and the last at 43° from a, 86° apart. In between, the strongest absorption falls back to 1.7 per μm, at 6.64 eV.", "Up to 12 eV, the mean ε₂, smoothed, has peaks of 0.35 at 5.6 eV, 3.9 at 8.1 eV and 4.7 at 10.3 eV.", "The remaining notes are on the crystal's structure and ground state.", "Its volume ends 6% smaller than in the measured structure from which it began. The calculation leaves out thermal and zero-point expansion.", "The magnetic order is undecided, since the lowest states are too close to rank with confidence.", "The gap depends on the order: in r²SCAN+rVV10 and on the same k-points, another state, with opposed spins and no net moment, has a gap that is 0.05 eV wider."]}, "run_times": {"this_property": ["HSE06 single point with band energies (43 atoms, 18 k-points, bands at 6 k-points, spin-polarised): 73 s on 32 vCPUs (AMD EPYC).", "r²SCAN+rVV10 single point with independent-particle optics, 2 runs (43 atoms, 96 k-points, spin-polarised): 2.7 min (1 k-point for the optics, 69 empty bands) and 36 min (120 empty bands) on 16 vCPUs (AMD EPYC).", "Together these used 11 vCPU-hours."]}}